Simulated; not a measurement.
{"material": "amorphous SiO₂/largely crystalline HfO₂ with an oxide layer of 50% Dy and 50% Hg", "family": "dipole layers between amorphous silica and largely crystalline hafnia", "design": {"dopant": "Hg", "codopant": "Dy", "share": 50}, "added_cations_1e14_per_cm2": {"Dy": 3.63, "Hg": 3.63}, "method": "Learned potentials made this structure. NEP89 quenched the two films, and PET-MAD relaxed them, and then, with every mass set to 25 u, melted the middle of the stack at 5000 K, held it at 3200 K for 4.5 ps, cooled it to 1400 K in 9 ps and then to 100 K, and relaxed it. r²SCAN in our DFT code at 500 eV (PAW, Γ point, dipole correction) then relaxed it for up to 12 steps, towards 0.12 eV/Å. Atoms tagged 0 stayed where the potentials put them, and those tagged 2 moved as one body. The undoped stacks' and crystalline oxides' values were calculated beforehand in our DFT code, with the same PAW files. A threshold shift is the vacuum step of a blank, which is the same stack with a layer of HfO₂, less this stack's. The learned potential is poor for open 4f shells, so it melted Y in place of Dy, and only the DFT relaxation tells the two apart. There Dy is trivalent, with its 4f electrons held in the core, so their levels are left out of the gap.", "check_against_measurements": "This method missed its check: for six elements, differences between mean shifts were 0.32 V off, where 0.25 was allowed and predicting no change gives 0.44. That supports a large change's direction, and not its size. The other quantities are unchecked. Measured with Dy alone, in other stacks: about −0.25 V from a 1 nm cap, of which an unknown share reached the interface (Van Elshocht et al., Journal of Vacuum Science and Technology B 27, 209, 2009). No measured shift was compared for Hg.", "limits": "There is no silicon channel, gate metal or fixed charge, and the layer was put at the interface by hand. The potentials have no explicit long-range electrostatics. PET-MAD's energies favour large dipoles more than r²SCAN's do, so it probably exaggerates differences between layers. The slab's free faces can set its gap. The melt's height is fixed by an assumed volume for each oxide, which the added thickness mostly repeats.", "note": "This is one small glass. Its step scatters from glass to glass by 0.6 to 1.2 V, depending on the layer, so only the mean of many is a prediction. A state's shares are as our DFT code divides it among the atoms, and another division would give other shares.", "caution": "Some of these results are doubtful; see the notes after them.", "zero_of_the_shifts": "The blank only adds HfO₂ to HfO₂, which should shift nothing, yet its vacuum step lies 0.26 ± 0.05 V from that of the stack with no layer, for an unknown cause. So the zero of these shifts is unsure by about that much, and those from the blank were mostly more negative than the measured ones.", "r2SCAN": {"vacuum_step_hafnia_less_silica_eV": -0.259, "slab_gap_eV": 1.7, "highest_filled_state_shares": {"Si": 0.0, "O": 0.94, "Hf": 0.06, "Dy": 0.0, "Hg": 0.0}, "lowest_empty_state_shares": {"Si": 0.01, "O": 0.51, "Hf": 0.05, "Dy": 0.02, "Hg": 0.42}, "threshold_shift_V": -0.902, "largest_force_left_eV_per_angstrom": 0.058, "dopants": {"Dy": {"effective_coordination_number": 5.66, "oxygen_bond_angstrom": 2.264, "share_of_its_oxygens_on_Si": 0.15, "share_of_its_oxygens_on_Hf": 0.95}, "Hg": {"effective_coordination_number": 3.0, "oxygen_bond_angstrom": 2.17, "share_of_its_oxygens_on_Si": 0.25, "share_of_its_oxygens_on_Hf": 0.83}}, "Si_O_Si_bridges": 43, "oxygens_on_one_Si": 10, "O_O_bonds": 0}, "structure_from_the_learned_potentials": {"cell_angstrom": [10.5, 10.5, 30.0], "elements": "Si Si O O Si O Si O Si Si O O O O O O Si O O Si O O Si O O O O O Si O O O O Si O O Si Si O O Si O Si Si O O Si Si O O O O O O Si O O O O O O O Si O O Si O Si Si O O Si O O O O O O Hf O Hf O O O Hf O O O O O O O Hf O O Hf O O O Hf O Hf Hf Hf Hf O Hf O Hf Hf O Hf O O O O O Hf O O Hf Hf O O Hf Hf O O O O O O O O O Hf Hf O O O Hf O Hf Hf Dy Hg O Hg O O O O Dy Hg O O Dy Dy O O Hg O", "tags": "010100001110000111011110010011111110011000011100010101100011100111101110222111122111211111221222111121221221211221212112212121111211122211211112111111111111111111", "positions_angstrom": [[4.026, 0.804, 6.463], [8.9, 4.377, 10.781], [7.85, 9.579, 5.617], [8.071, 5.711, 10.306], [6.425, 9.243, 6.375], [7.815, 1.216, 8.831], [9.622, 6.257, 6.292], [5.628, 2.714, 9.11], [4.774, 7.94, 10.963], [2.617, 2.463, 11.1], [0.868, 4.316, 14.152], [0.784, 2.546, 5.772], [5.471, 4.987, 5.823], [0.204, 5.222, 5.592], [9.85, 6.064, 7.911], [6.18, 7.53, 10.211], [6.901, 2.047, 9.878], [1.866, 9.545, 9.381], [6.724, 6.075, 7.884], [6.692, 6.155, 9.532], [10.29, 4.388, 9.942], [3.504, 3.714, 10.533], [0.189, 3.381, 13.072], [9.876, 7.841, 5.945], [8.093, 5.905, 5.783], [4.764, 9.508, 11.415], [2.8, 4.302, 5.711], [1.184, 4.244, 7.785], [6.601, 8.102, 14.316], [6.235, 1.142, 11.03], [1.387, 6.587, 9.27], [1.978, 1.784, 9.794], [7.539, 8.97, 15.307], [4.649, 3.966, 9.398], [5.563, 5.104, 10.076], [3.598, 0.368, 7.996], [8.024, 10.09, 8.74], [2.076, 7.985, 9.874], [6.802, 6.518, 14.74], [4.524, 2.376, 6.307], [1.084, 0.961, 6.075], [5.212, 10.276, 5.991], [9.383, 9.387, 6.187], [8.346, 9.269, 11.974], [9.47, 4.165, 12.286], [3.642, 1.394, 11.754], [1.238, 4.073, 6.173], [2.177, 0.593, 8.785], [4.113, 4.438, 7.964], [7.893, 1.374, 18.082], [6.049, 7.687, 5.976], [3.674, 7.716, 9.786], [2.629, 0.649, 5.595], [8.164, 9.575, 10.335], [9.08, 0.823, 14.227], [6.734, 9.429, 7.977], [9.28, 9.691, 7.792], [1.032, 0.646, 7.663], [7.893, 3.152, 10.495], [1.426, 2.891, 12.079], [9.716, 8.421, 12.161], [10.432, 10.447, 5.494], [4.257, 4.004, 6.407], [9.79, 10.469, 15.467], [5.018, 8.441, 14.55], [0.77, 8.652, 12.596], [1.157, 7.741, 13.893], [0.467, 5.274, 8.805], [5.036, 0.518, 11.924], [7.137, 8.447, 12.75], [1.665, 7.998, 11.425], [6.55, 6.152, 6.29], [5.492, 9.869, 23.694], [7.958, 8.45, 22.352], [2.942, 9.993, 23.807], [4.459, 5.195, 17.657], [6.614, 3.474, 19.447], [0.289, 1.273, 21.893], [2.509, 1.219, 19.569], [10.465, 10.021, 23.85], [9.794, 1.446, 23.498], [4.242, 6.732, 19.706], [0.17, 8.272, 21.726], [9.509, 3.444, 16.436], [9.56, 4.784, 23.365], [4.352, 7.026, 12.267], [6.876, 6.758, 20.012], [5.818, 0.439, 16.689], [1.566, 4.88, 17.919], [0.265, 4.882, 21.703], [3.053, 6.65, 23.735], [7.982, 4.598, 22.181], [5.645, 5.243, 19.502], [0.557, 3.109, 23.644], [8.426, 6.476, 23.825], [6.713, 10.054, 22.124], [1.354, 10.088, 20.171], [2.552, 9.249, 15.451], [5.425, 5.078, 21.629], [0.43, 4.811, 19.631], [5.521, 1.394, 21.889], [5.379, 8.498, 19.447], [4.197, 8.333, 23.246], [1.886, 3.105, 22.118], [2.872, 6.707, 18.145], [2.709, 8.36, 21.832], [1.598, 10.056, 22.201], [9.56, 6.82, 16.486], [4.248, 1.146, 23.498], [7.765, 10.189, 16.862], [1.574, 6.649, 19.966], [9.619, 8.125, 23.402], [0.366, 6.536, 23.706], [5.362, 8.402, 21.574], [2.787, 4.898, 21.891], [6.241, 3.26, 16.541], [5.774, 1.837, 24.506], [7.931, 3.363, 17.818], [1.6, 8.372, 18.036], [8.644, 3.056, 24.206], [6.923, 6.425, 22.308], [5.799, 1.844, 15.064], [8.032, 0.966, 22.777], [1.508, 2.988, 20.091], [4.316, 5.034, 23.4], [8.286, 7.111, 18.03], [1.88, 0.899, 17.689], [3.996, 2.44, 19.052], [3.656, 1.722, 15.484], [3.473, 3.11, 23.569], [9.472, 9.048, 18.034], [4.276, 8.127, 17.658], [9.343, 3.941, 19.078], [5.545, 6.862, 23.682], [2.727, 1.242, 21.977], [1.68, 6.56, 22.137], [5.774, 5.174, 15.839], [6.703, 10.036, 20.144], [6.005, 4.389, 24.186], [6.902, 8.61, 17.965], [3.205, 7.502, 14.553], [8.58, 0.14, 12.838], [0.324, 8.405, 19.51], [6.834, 2.903, 23.267], [3.781, 10.113, 16.946], [3.364, 3.33, 17.022], [4.137, 10.302, 19.268], [0.334, 2.013, 16.971], [10.058, 2.056, 13.796], [9.643, 6.671, 19.408], [4.093, 5.765, 14.992], [7.762, 1.3, 15.079], [5.882, 1.417, 19.44], [5.156, 5.143, 12.755], [5.769, 3.754, 14.173], [1.065, 10.229, 12.845], [0.471, 8.591, 16.099], [0.415, 5.217, 15.986], [5.394, 0.699, 13.467], [2.06, 6.762, 16.133], [2.337, 0.777, 14.09], [7.106, 5.477, 17.606]]}, "structure_after_r2SCAN": {"cell_angstrom": [10.5, 10.5, 30.0], "elements": "Si Si O O Si O Si O Si Si O O O O O O Si O O Si O O Si O O O O O Si O O O O Si O O Si Si O O Si O Si Si O O Si Si O O O O O O Si O O O O O O O Si O O Si O Si Si O O Si O O O O O O Hf O Hf O O O Hf O O O O O O O Hf O O Hf O O O Hf O Hf Hf Hf Hf O Hf O Hf Hf O Hf O O O O O Hf O O Hf Hf O O Hf Hf O O O O O O O O O Hf Hf O O O Hf O Hf Hf Dy Hg O Hg O O O O Dy Hg O O Dy Dy O O Hg O", "tags": "010100001110000111011110010011111110011000011100010101100011100111101110222111122111211111221222111121221221211221212112212121111211122211211112111111111111111111", "positions_angstrom": [[4.026, 0.804, 6.463], [8.895, 4.431, 10.766], [7.85, 9.579, 5.617], [8.082, 5.774, 10.301], [6.425, 9.243, 6.375], [7.815, 1.216, 8.831], [9.622, 6.257, 6.292], [5.628, 2.714, 9.11], [4.785, 8.039, 10.873], [2.666, 2.527, 11.029], [1.072, 4.509, 13.921], [0.784, 2.546, 5.772], [5.471, 4.987, 5.823], [0.204, 5.222, 5.592], [9.85, 6.064, 7.911], [6.193, 7.592, 10.16], [6.925, 2.075, 9.864], [1.845, 9.56, 9.389], [6.724, 6.075, 7.884], [6.711, 6.206, 9.517], [10.268, 4.38, 9.91], [3.532, 3.793, 10.5], [0.289, 3.539, 12.958], [9.876, 7.841, 5.945], [8.093, 5.905, 5.783], [4.751, 9.597, 11.348], [2.8, 4.302, 5.711], [1.184, 4.244, 7.785], [6.784, 8.287, 14.208], [6.303, 1.166, 11.026], [1.393, 6.588, 9.269], [2.04, 1.832, 9.731], [7.712, 9.211, 15.139], [4.686, 3.994, 9.382], [5.592, 5.144, 10.049], [3.598, 0.368, 7.996], [8.024, 10.09, 8.74], [2.094, 7.992, 9.844], [7.021, 6.711, 14.588], [4.524, 2.376, 6.307], [1.084, 0.961, 6.075], [5.212, 10.276, 5.991], [9.383, 9.387, 6.187], [8.47, 9.369, 11.898], [9.488, 4.277, 12.261], [3.703, 1.486, 11.706], [1.238, 4.073, 6.173], [2.177, 0.593, 8.785], [4.113, 4.438, 7.964], [8.212, 1.694, 17.788], [6.049, 7.687, 5.976], [3.697, 7.772, 9.692], [2.629, 0.649, 5.595], [8.222, 9.586, 10.283], [9.222, 0.988, 14.061], [6.734, 9.429, 7.977], [9.28, 9.691, 7.792], [1.032, 0.646, 7.663], [7.887, 3.208, 10.477], [1.441, 2.97, 11.931], [9.812, 8.485, 12.074], [10.432, 10.447, 5.494], [4.257, 4.004, 6.407], [9.918, 10.674, 15.32], [5.203, 8.595, 14.418], [0.852, 8.717, 12.539], [1.21, 7.819, 13.855], [0.467, 5.274, 8.805], [5.08, 0.583, 11.906], [7.233, 8.602, 12.63], [1.768, 7.999, 11.416], [6.55, 6.152, 6.29], [5.81, 10.258, 23.396], [8.276, 8.838, 22.053], [3.261, 10.381, 23.509], [4.732, 5.507, 17.431], [6.876, 3.776, 19.178], [0.616, 1.678, 21.593], [2.749, 1.583, 19.285], [10.784, 10.409, 23.552], [10.112, 1.835, 23.199], [4.566, 7.066, 19.466], [0.487, 8.632, 21.428], [9.782, 3.819, 16.173], [9.879, 5.172, 23.066], [4.371, 7.14, 12.182], [7.226, 7.066, 19.75], [6.012, 0.737, 16.615], [1.832, 5.188, 17.627], [0.591, 5.259, 21.409], [3.372, 7.039, 23.437], [8.3, 4.987, 21.882], [5.964, 5.572, 19.251], [0.876, 3.498, 23.346], [8.745, 6.864, 23.527], [7.032, 10.443, 21.826], [1.623, 10.442, 19.888], [2.778, 9.492, 15.153], [5.751, 5.427, 21.345], [0.711, 5.168, 19.355], [5.84, 1.782, 21.59], [5.639, 8.87, 19.194], [4.515, 8.721, 22.948], [2.205, 3.494, 21.82], [3.186, 7.035, 17.915], [3.028, 8.748, 21.533], [1.917, 10.444, 21.903], [9.828, 7.131, 16.296], [4.567, 1.535, 23.2], [8.032, 10.45, 16.68], [1.897, 7.002, 19.666], [9.937, 8.514, 23.104], [0.685, 6.924, 23.408], [5.698, 8.75, 21.294], [3.106, 5.286, 21.592], [6.503, 3.503, 16.353], [6.093, 2.225, 24.208], [8.226, 3.688, 17.58], [1.919, 8.741, 17.767], [8.963, 3.444, 23.908], [7.241, 6.813, 22.01], [5.95, 2.059, 14.937], [8.351, 1.354, 22.478], [1.825, 3.375, 19.793], [4.635, 5.422, 23.102], [8.556, 7.4, 17.851], [2.029, 1.167, 17.439], [4.219, 2.71, 18.595], [3.811, 2.01, 15.308], [3.791, 3.499, 23.271], [9.726, 9.358, 17.819], [4.56, 8.451, 17.412], [9.619, 4.285, 18.841], [5.864, 7.251, 23.384], [3.045, 1.63, 21.679], [1.998, 6.948, 21.839], [5.985, 5.387, 15.68], [6.967, 10.412, 19.837], [6.323, 4.777, 23.888], [7.176, 8.883, 17.755], [3.42, 7.686, 14.311], [8.763, 0.274, 12.677], [0.633, 8.762, 19.241], [7.152, 3.292, 22.968], [3.93, 10.391, 16.737], [3.442, 3.712, 16.702], [4.352, 10.607, 19.04], [0.576, 2.376, 16.724], [10.228, 2.207, 13.697], [9.972, 7.004, 19.177], [4.292, 5.93, 14.775], [7.896, 1.497, 14.852], [6.123, 1.731, 18.999], [5.212, 5.238, 12.62], [5.946, 3.912, 14.0], [1.169, 10.283, 12.77], [0.712, 8.89, 15.898], [0.685, 5.59, 15.684], [5.444, 0.778, 13.44], [2.374, 7.05, 15.947], [2.435, 0.975, 13.971], [7.387, 5.76, 17.374]]}, "notes_on_the_results": {"known_limit": "Where our DFT code holds a lanthanide's 4f shell in the core, it uses pslibrary's PAW files with an added f projector. That projector was set by agreement with VASP, so a repeat in VASP isn't wholly independent. "}, "run_times": ["melt and quench of 2 cells with the learned potential PET-MAD, 64 runs (162 atoms): 2,277 to 5,205 s each on 4 vCPUs (AMD EPYC, Intel Xeon).", "r²SCAN relaxation in our DFT code, 122 runs (162 atoms): 187 to 1,549 s each on 16 vCPUs (AMD EPYC, Intel Xeon).", "HSE06 single point in our DFT code, 3 runs (162 atoms): 560 to 1,473 s each on 16 vCPUs (AMD EPYC, Intel Xeon)."]}